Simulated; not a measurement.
{"step": "AlH2(N(CH3)3)* → AlH2* + N(CH3)3*", "face": "Ni₂Al₃(10-11)", "about": "Part of a network of reactions for the thermal atomic layer deposition of Ni2Al3 on itself. The slab was cut from the crystal at rev-vdW-DF2's lattice (a = 4.023, c = 4.895 Å), and is 8.5 Å thick, with its lowest 56% of atoms held and Al outermost. In rev-vdW-DF2 it had the lowest surface energy of 27 endings of 9 low-index faces that aren't polar, each in its smallest cell, at chemical potentials midway between those of the film's equilibria with its two neighbouring solids. In rev-vdW-DF2's tests of this slab with Cl, CO and an adatom, a finer k-mesh than the energies' moved an energy of adsorption by up to 0.01 eV (0.9%), a wider cell (where the site was the same) by 0.01 eV (0.9%), and more held layers by 0.04 eV (2.9%), where the percentages are of those energies' mean size.", "method": "Plane-wave PAW DFT in our DFT code. rev-vdW-DF2 made the structures and vibrations, from starts that learned potentials proposed, and r²SCAN+rVV10, optB88-vdW and RPBE are single points on those structures. optB88-vdW is close kin to rev-vdW-DF2, so their agreement shows little, and RPBE has no dispersion, so it binds large fragments too weakly. A star marks what is adsorbed. Each fragment is alone in its cell on a clean face, where a film that grows is crowded and rough. Energies are electronic, with no zero-point energy unless they say so. The slab is Al60Ni30, with its lowest 50 atoms held, in a cell of 1.21 nm² by 27.5 Å, with a dipole correction. Its k-mesh is 2×2 shifted for structures and 3×3 for energies, which are extrapolated from a Gaussian smearing of 0.2 eV. Each energy had a search for lower electronic states. rev-vdW-DF2's also tested for a magnet, and the other methods have spin only where it found one. Wavenumbers are with the slab held still, so by the reduced mass the stretch of a bond to one of its atoms is too low, by up to about half where that atom is much the lighter. Reactants and products are each at their lowest found, and apart, from runs that aren't among those timed here. Atoms count as bonded within 1.22 times the sum of their covalent radii plus 0.1 Å, and hollows of different stacking aren't told apart.", "search": "The learned potential PET-MAD began 18 scans and 40 guesses with the bonds half made, and refined the lowest, which it also tried at 24 other places. Another learned potential climbed from 32 copies of the lowest tops. DFT tried 4 of the lowest paths, and a lower one may exist. Moves between sites and conformers are taken to be faster than the step. One calculator jumped between all these structures, which is the likely cause of any warning on its trajectory's energy.", "known_errors": ["Against 15 barriers of small molecules on Ru, Rh, Ir and NiAl, derived from measurements (three are those of functionals that match molecular beams, one of them RPBE), the mean absolute error was 0.41 eV (46% of the mean size) in rev-vdW-DF2, 0.50 (55%) in r²SCAN+rVV10, 0.35 (39%) in optB88-vdW and 0.16 (18%) in RPBE. On average rev-vdW-DF2 put the 7 from the gas 0.56 eV (77%) too low, the 5 splittings on the surface 0.29 eV (31%) too low and the 3 recombinations 0.28 eV (22%) too high. In rev-vdW-DF2, 29 differences between them of over 0.2 eV (0.87 on average) were 58% off, and 86% had the right sign. So rev-vdW-DF2 missed our pass mark (0.2 eV and 25%, with differences under 50% off and 85% right in sign). RPBE met it. Trends between faces are barely tested. No measured case had a halogen, a precursor or a large ligand, or was on Mo or a silicide.", "In all 26 whole reactions that were checked against tabulated enthalpies (of metal halides, carbonyls and RuO₄), all four methods put the way from the gaseous precursor to the film too far uphill, by a mean 1.6 to 1.9 eV a molecule (47% to 57% of the mean size). Their spread doesn't show this error, and how it's shared among the steps is unknown.", "A random 162 steps were searched again on PET-MAD alone, about three times as hard and from another seed. In rev-vdW-DF2 its top was over 0.1 eV lower (about 14% of a typical barrier) in 24, and that much higher in 11. Only 10 of the lower ones were converged saddles that lead to the products, and those were at most 0.5 eV lower.", "As a test of the program alone, VASP made r²SCAN+rVV10 single points on the same structures for 1099 steps of smaller fragments without spin. Its barriers differed from our DFT code's by a mean 0.004 eV (0.6% of their mean size), and by at most 0.03."], "outcome": "On the lowest proposed path DFT couldn't converge this step's saddle, so the barrier is only an estimate, which may be too high or too low. The top is no stationary point: DFT relaxed it with its reacting coordinates held where PET-MAD's path was highest, and with springs on any other bond within the adsorbate that was about to part. ", "reaction_energy_eV": {"rev-vdW-DF2": -0.08, "r²SCAN+rVV10": 0.02, "optB88-vdW": -0.08, "RPBE": 0.09, "range": "0.17 eV, of values near zero (0.10 eV without RPBE)", "signs": "differ, but only by RPBE's"}, "in_rev-vdW-DF2": {"apart": {"AlH2(N(CH3)3)*": "Al to 4 Al and 1 Ni; H to 1 Al (×2)", "AlH2*": "Al to 4 Al; H to 1 Al (×2)", "N(CH3)3*": "N to 1 Al"}, "at_the_top": {"bonds_to_the_slab_Å": {"Al1–Al(s)": [2.62, 2.69, 2.7, 2.8], "H15–Al(s)": [1.74]}, "own_bonds_Å": {"C2–N6": 1.46, "N6–C7": 1.46, "N6–C11": 1.46, "Al1–H15": 1.76, "Al1–H16": 1.6}, "bader_charge_e": -0.26, "bader_charges_e": {"Al1": 1.33, "C2": 0.33, "N6": -0.96, "C7": 0.33, "C11": 0.33}, "work_function_eV": {"clean": 3.87, "with_it": 3.92}, "largest_move_of_a_slab_atom_Å": 0.27, "wavenumbers_cm-1": "40i 28 41 66 84 92 153 179 259 268 284 293 366 381 413 418 469 520 817 1020 1025 1032 1078 1084 1166 1168 1251 1253 1334 1382 1389 1412 1425 1428 1433 1445 1454 1456 1830 2805 2818 2829 2922 2960 2966 2973 3014 3022", "structure_Å": "Al1 0.00 0.00 1.91; C2 -4.29 -1.73 3.36; H3 -4.79 -1.96 4.32; H4 -4.85 -0.92 2.87; H5 -4.35 -2.63 2.73; N6 -2.90 -1.33 3.53; C7 -2.13 -2.42 4.12; H8 -2.16 -3.30 3.46; H9 -1.08 -2.11 4.24; H10 -2.52 -2.72 5.12; C11 -2.83 -0.13 4.36; H12 -3.29 -0.29 5.36; H13 -1.78 0.17 4.50; H14 -3.36 0.70 3.86; H15 -1.49 0.92 1.79; H16 0.35 -0.08 3.47; Al(s) -1.67 1.05 0.06; Al(s) 1.77 -1.01 0.00; Al(s) 1.11 1.66 0.12; Al(s) -0.89 -1.70 0.12"}}, "run_times": ["a search for a fragment's poses with the learned potential PET-MAD (106 atoms): 997 s on 16 vCPUs (Intel Xeon).", "a search for a step's saddles with the learned potential PET-MAD (106 atoms): 1,490 s on 16 vCPUs (AMD EPYC).", "rev-vdW-DF2 search for a saddle and its ends in our DFT code, with the learned potential PET-MAD choosing the steps, 2 runs (106 atoms): 150 to 2,190 s each on 16 vCPUs (AMD EPYC, Intel Xeon).", "rev-vdW-DF2 relaxation of a slab in our DFT code (90 atoms): 31 s on 16 vCPUs (AMD EPYC).", "rev-vdW-DF2 single point on a slab in our DFT code, with a search for lower electronic states, 3 runs (90 to 106 atoms): 22 to 587 s each on 16 vCPUs (AMD EPYC, Intel Xeon).", "r²SCAN+rVV10 single point on a slab in our DFT code, with a search for lower electronic states, 2 runs (90 to 106 atoms): 209 to 265 s each on 16 vCPUs (Intel Xeon).", "optB88-vdW single point on a slab in our DFT code, with a search for lower electronic states, 2 runs (90 to 106 atoms): 123 to 172 s each on 16 vCPUs (Intel Xeon).", "RPBE single point on a slab in our DFT code, with a search for lower electronic states, 2 runs (90 to 106 atoms): 109 to 205 s each on 16 vCPUs (Intel Xeon).", "searches for saddles and their ends with a learned potential, and not DFT (106 atoms): 26 s on one shared H100.", "rev-vdW-DF2 force constants of an adsorbate by finite differences in our DFT code, 3 runs (106 atoms): 361 to 1,484 s each on 16 vCPUs (AMD EPYC, Intel Xeon)."]}